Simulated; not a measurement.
{"fragment": "C2H6", "formula": "C2H6", "face": "Ir(211)", "about": "Part of a network of reactions for the thermal atomic layer deposition of Ir on itself. The slab was cut from the crystal at rev-vdW-DF2's lattice (a = 3.859 Å), and is 8.5 Å thick, with its lowest 50% of atoms held. It has (111) terraces three atoms wide, between (100) steps. In rev-vdW-DF2's tests of this slab with Cl, CO and an adatom, a finer k-mesh than the energies' moved an energy of adsorption by up to 0.008 eV (0.4%), a wider cell (where the site was the same) by 0.009 eV (0.5%), and more held layers by 0.02 eV (1.2%), where the percentages are of those energies' mean size.", "method": "Plane-wave PAW DFT. rev-vdW-DF2 made the structures and vibrations, from starts that learned potentials proposed, and r²SCAN+rVV10, optB88-vdW and RPBE are single points on those structures. optB88-vdW is close kin to rev-vdW-DF2, so their agreement shows little, and RPBE has no dispersion, so it binds large fragments too weakly. A star marks what is adsorbed. Each fragment is alone in its cell on a clean face, where a film that grows is crowded and rough. Energies are electronic, with no zero-point energy unless they say so. The slab is Ir72, with its lowest 36 atoms held, in a cell of 1.09 nm² by 25 Å, with a dipole correction. Its k-mesh is 2×2 shifted for structures and 3×3 shifted for energies, which are extrapolated from a Gaussian smearing of 0.2 eV. Each energy had a search for lower electronic states. rev-vdW-DF2's also tested for a magnet, and the other methods have spin only where it found one. Free molecules and solids were relaxed in rev-vdW-DF2 too, in cells and meshes of their own, and each method has one cutoff for them and the slab. Atoms count as bonded within 1.22 times the sum of their covalent radii plus 0.1 Å, and hollows of different stacking aren't told apart. Wavenumbers are with the slab held still, so by the reduced mass the stretch of a bond to one of its atoms is too low, by up to about half where that atom is much the lighter.", "search": "The learned potential PET-MAD relaxed 40 starts, which were made by docking it at random sites. It then tried 16 changes to the lowest. Another learned potential relaxed 96 more starts. DFT relaxed 5 of the proposed structures.", "known_errors": ["Against 9 binding energies of H, O and small molecules on Ru, Rh and Ir, derived from measurements, the mean absolute error was 0.33 eV (29% of the mean size) in rev-vdW-DF2, 0.49 (43%) in r²SCAN+rVV10, 0.33 (29%) in optB88-vdW and 0.29 (25%) in RPBE. In rev-vdW-DF2, all of them were too strong. RPBE's error is mostly that of NH₃ and two alkanes, which it binds too weakly or not at all. In rev-vdW-DF2, 7 differences between them of over 0.2 eV (0.61 on average) were 25% off, and 100% had the right sign. So rev-vdW-DF2 missed our pass mark (0.2 eV and 25%, with differences under 50% off and 85% right in sign). Trends between faces are barely tested. No measured case had a halogen, a precursor or a large ligand, or was on Mo or a compound.", "A random 75 early fragments were searched again, about three times as hard and from another seed. In rev-vdW-DF2 that found a state over 0.1 eV lower (3% of a mean formation energy) in 6 of them, by at most 0.8 eV. The larger ones among them had had about 50 to 65 starts on PET-MAD, where later ones have 112."], "adsorption_energy_eV": {"reaction": "C2H6(g) → C2H6*", "rev-vdW-DF2": -0.39, "r²SCAN+rVV10": -0.57, "optB88-vdW": -0.39, "RPBE": 0.18, "range": "0.75 eV, 196% of their mean size (0.18 eV without RPBE)", "signs": "differ, but only by RPBE's"}, "formation_energy_eV": {"reaction": "2 CH4(g) → C2H6* + H2(g)", "rev-vdW-DF2": 0.32, "r²SCAN+rVV10": 0.24, "optB88-vdW": 0.32, "RPBE": 1.01, "range": "0.77 eV, 163% of their mean size (0.08 eV without RPBE)", "signs": "agree"}, "desorption": {"about": "Whole, by detailed balance with an ideal gas, assuming that every collision sticks with no barrier, on 15 sites a nm². It may react sooner. The adsorbate's atoms vibrate harmonically on a rigid slab, with imaginary modes and those under 50 cm⁻¹ raised to that, which understates the entropy of what is loosely bound.", "°C": [200, 300, 400], "rev-vdW-DF2_zero_point_change_on_adsorbing_eV": -0.03, "free_energy_of_adsorption_at_10_Pa_eV": {"rev-vdW-DF2": [0.61, 0.81, 1.02], "r²SCAN+rVV10": [0.43, 0.64, 0.84], "optB88-vdW": [0.6, 0.81, 1.01]}, "log10_rate_constant_per_s": {"rev-vdW-DF2": [10.6, 11.3, 11.7], "r²SCAN+rVV10": [8.7, 9.7, 10.4], "optB88-vdW": [10.6, 11.2, 11.7], "range": [1.9, 1.6, 1.3]}, "unbound_at_this_structure_or_too_weakly_bound_for_a_rate_in": ["RPBE"]}, "in_rev-vdW-DF2": {"bonded": "H to 1 Ir", "bonds_to_the_slab_Å": {"H2–Ir(s)": [1.98]}, "own_bonds_Å": {"C1–H2": 1.15, "C1–H3": 1.1, "C1–H4": 1.1, "C1–C5": 1.52, "C5–H6": 1.1, "C5–H7": 1.12, "C5–H8": 1.1}, "bader_charge_e": 0.09, "bader_charges_e": {"C1": -0.01, "H2": -0.03, "H3": 0.04, "H4": 0.04, "C5": 0.03, "H6": 0.01, "H7": -0.01, "H8": 0.02}, "work_function_eV": {"clean": 5.53, "with_it": 4.83}, "d_band_centre_of_the_bonded_atoms_when_clean_eV": -1.9, "largest_move_of_a_slab_atom_Å": 0.04, "wavenumbers_cm-1": "12i 52 91 107 137 202 423 740 819 988 1088 1175 1272 1346 1385 1399 1423 1487 2423 2689 2958 2973 2998 3031", "poses_and_their_eV_above_it_on_the_structures_mesh": [["H to 1 Ir", 0.0], ["no bond to the slab", 0.07]], "structure_Å": "C1 0.00 0.00 2.60; H2 -0.82 -0.52 1.99; H3 -0.59 0.43 3.42; H4 0.46 0.84 2.06; C5 1.02 -1.03 3.06; H6 0.55 -1.88 3.57; H7 1.58 -1.45 2.19; H8 1.77 -0.58 3.72; Ir(s) -0.72 -0.30 0.02"}, "run_times": ["a search for a fragment's poses with the learned potential PET-MAD (80 atoms): 223 s on 16 vCPUs (AMD EPYC).", "relaxations with a learned potential, and not DFT (80 atoms): 28 s on one shared H100.", "rev-vdW-DF2 relaxation of a slab, 6 runs (72 to 80 atoms): 37 to 481 s each on 16 vCPUs (AMD EPYC, Intel Xeon).", "rev-vdW-DF2 single point on a slab, with a search for lower electronic states, 3 runs (72 to 80 atoms): 23 to 314 s each on 16 vCPUs (AMD EPYC).", "r²SCAN+rVV10 single point on a slab, with a search for lower electronic states, 2 runs (72 to 80 atoms): 120 to 388 s each on 16 vCPUs (AMD EPYC).", "optB88-vdW single point on a slab, with a search for lower electronic states, 2 runs (72 to 80 atoms): 48 to 73 s each on 16 vCPUs (AMD EPYC).", "RPBE single point on a slab, with a search for lower electronic states, 2 runs (72 to 80 atoms): 37 to 110 s each on 16 vCPUs (AMD EPYC).", "rev-vdW-DF2 force constants of an adsorbate by finite differences in the DFT code, 2 runs (80 atoms): 408 to 1,035 s each on 16 vCPUs (AMD EPYC, Intel Xeon)."]}